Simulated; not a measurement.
{"formula": "Cu2FeCl6", "space_group": "P-1", "property": "band gap", "method": {"name": "HSE06, without phonons or spin–orbit coupling", "program": "dft", "known_error": "In our tests on 44 magnetic insulators of 3d metals, HSE06 missed the measured gap, mostly an edge of absorption, by 0.7 eV on average, and was usually too wide."}, "notes": ["HSE06 can hold up moments and open a false gap in a compound that is really a metal, as many with one d electron or a mixed valence are.", "Coordinates of k are in the reciprocal axes of the conventional cell.", "The remaining notes are on the crystal's structure and ground state.", "r²SCAN binds monovalent Cu in halides too weakly against divalent Cu and the metal, by 0.3 to 0.5 eV for each Cu atom in our tests against measurement. So it makes the real CuCl, CuBr and CuI unstable, and halides with less Cu too stable.", "r²SCAN+U+rVV10 can choose the wrong magnetic order, or give one to a crystal that really has none."], "caution": "The crystal's structure or ground state is in some doubt; see the notes after the results.", "structure": {"cell": {"a": 5.877, "b": 8.986, "c": 9.06, "alpha": 84.2, "beta": 71.65, "gamma": 72.87}, "sites": [["Cu", "2i", 0.0744, 0.2827, 0.3227], ["Cu", "2i", 0.2414, 0.8127, 0.791], ["Fe", "2i", 0.0078, 0.7344, 0.2419], ["Cl", "2i", 0.1369, 0.4653, 0.7629], ["Cl", "2i", 0.1654, 0.1227, 0.1321], ["Cl", "2i", 0.1767, 0.7382, 0.4307], ["Cl", "2i", 0.323, 0.0585, 0.7256], ["Cl", "2i", 0.3299, 0.7224, 0.0291], ["Cl", "2i", 0.4055, 0.328, 0.3633]], "relaxed_in": "r²SCAN+U+rVV10 (U = 2.5 eV on Fe)", "starting_structure": "a calculated one from the Alexandria database"}, "values": {"band_gap_eV": 1.32, "gap_type": "direct", "valence_top_at": "zone-boundary point k = (0.5, 0, 0)", "conduction_bottom_at": "zone-boundary point k = (0.5, 0, 0)", "least_direct_gap_eV": 1.32, "sizes_of_the_largest_moments_within_atomic_spheres_μB": {"Fe": 3.93, "Cu": 0.47, "Cl": 0.15}}, "ground_state": {"method": "r²SCAN+U+rVV10", "program": "dft", "energy_above_hull_meV_per_atom": 87, "band_gap_eV": 0.56, "magnetic_order": "antiferromagnetic"}, "notes_on_the_results": {"notes": ["The remaining notes are on the crystal's structure and ground state.", "The crystal's relaxation moved far from the starting structure.", "The crystal's relaxation began in space group C2/c with 18 atoms in the primitive cell, and didn't keep that symmetry."]}, "run_times": {"this_property": ["HSE06 single point with band energies (18 atoms, 18 k-points, bands at 7 k-points, spin-polarised): 2.2 min on 16 vCPUs (Intel Xeon)."]}}